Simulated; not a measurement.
{"formula": "CaAgSb", "space_group": "Pnma", "property": "surface energy and band edges", "of": {"face": "(1 0 0)", "termination": "Ca, with Ag at 0.89 Å beneath it as cut"}, "method": {"name": "r²SCAN on a slab, with HSE06 for the band edges that are marked so", "program": "dft", "known_error": "In our tests on ten faces, ionisation energies were on average 0.4 eV off in HSE06 and 0.8 in r²SCAN, and up to 1.1 and 1.7 too low (MgO), and seven faces' affinities 0.3 and 0.4 eV off on average, and up to 0.9 and 1.2; the surface energy is untested."}, "notes": ["The slab is bare and stoichiometric. A learned potential (PET-OMat) chose its cut and starting positions, from which r²SCAN relaxed it, with its middle held. A reconstruction may have been missed.", "The values leave out spin–orbit coupling.", "The remaining notes are on the crystal's structure and ground state.", "A real form can lie above another if it is made at high pressure or temperature. DFT can also misrank two forms, as r²SCAN puts rutile above anatase, and hcp Co above bcc."], "caution": "Some of these results are doubtful; see the notes after them.", "structure": {"cell": {"a": 7.713, "b": 4.586, "c": 8.47}, "sites": [["Ca", "4c", 0.0223, 0.25, 0.1932], ["Ag", "4c", 0.1382, 0.25, 0.5634], ["Sb", "4c", 0.2566, 0.25, 0.8847]], "relaxed_in": "r²SCAN", "starting_structure": "a measured one from the Crystallography Open Database", "slab": {"atoms": 36, "thickness_A": 23.1, "surface_cell": {"a": 4.59, "b": 8.47, "gamma": 90.0}}}, "values": {"surface_energy_J_per_m2": 0.74, "ionisation_energy_eV": 1.79, "electron_affinity_eV": 1.62, "ionisation_energy_hse06_eV": 1.91, "electron_affinity_hse06_eV": 1.49, "gap_at_face_eV": 0.18, "tensile_surface_stress_averaged_over_directions_N_per_m": -0.2, "outer_atoms_move_out_from_slab_middle_A": {"Ca": -0.32}}, "ground_state": {"method": "r²SCAN", "program": "dft", "energy_above_hull_meV_per_atom": 7, "magnetic_order": "none"}, "notes_on_the_results": {"notes": ["The ionisation energy lies outside the usual range, so it may be wrong.", "The cut breaks 10.3 Ca–Sb (3.21 Å) and 5.1 Ag–Sb (2.98 Å) bonds per nm², besides 15.4 Ca–Ag (3.32 to 3.67 Å) and 5.1 Ag–Ag (3.31 Å) contacts, for the two new faces together.", "The remaining notes are on the crystal's structure and ground state.", "The crystal lies 7 meV per atom above another structure of this formula, one built by analogy with a form of CaAgAs, in space group P-62m.", "In r²SCAN, a gap as narrow as this crystal's is often half the real one, or less."]}, "run_times": {"this_property": ["The learned potential PET-OMat, first guess at the structure, which DFT may not use (12 atoms): 8 s on 4 vCPUs (AMD EPYC).", "The learned potential PET-OMat, screening and relaxations of candidate slabs, 3 runs (at most 128 atoms): from 47 s (1 face) to 4.2 min (13 faces) on 16 vCPUs, summing to 6.0 min.", "r²SCAN relaxation in a fixed cell, 7 runs (cell with vacuum): from 19 s (24 atoms, 15 k-points, 4 steps) to 69 s (72 atoms, 6 k-points, 4 steps) on 16 vCPUs (AMD EPYC), summing to 5.0 min.", "r²SCAN single point, 8 runs: from 23 s (24 atoms, 28 k-points, cell with vacuum) to 64 s (72 atoms, 12 k-points, cell with vacuum) on 16 vCPUs (AMD EPYC), summing to 5.0 min.", "r²SCAN single point, 4 runs: from 23 s (12 atoms, 140 k-points) to 32 s (24 atoms, 10 k-points, cell with vacuum) on 4 vCPUs (AMD EPYC), summing to 1.8 min.", "r²SCAN single point with band energies, 3 runs (cell with vacuum): from 39 s (36 atoms, 28 k-points, bands at 22 k-points) to 3.2 min (72 atoms, 12 k-points, bands at 14 k-points) on 16 vCPUs (AMD EPYC), summing to 5.7 min.", "r²SCAN single point with band energies, 2 runs (12 atoms, bands at 1 k-point): 14 s (54 k-points) and 19 s (72 k-points) on 4 vCPUs (AMD EPYC).", "HSE06 single point with band energies, 4 runs (12 atoms, 54 k-points): from 38 s (bands at 4 k-points) to 57 s (bands at 7 k-points) on 16 vCPUs (AMD EPYC), summing to 2.9 min.", "HSE06 single point (48 atoms, 4 k-points, cell with vacuum): 32 min on 32 vCPUs (AMD EPYC).", "HSE06 single point, 2 runs (24 atoms, cell with vacuum): 8.5 min (8 k-points) and 12 min (10 k-points) on 16 vCPUs (AMD EPYC).", "Together these used 29 vCPU-hours.", "These runs were for 3 cuts of its faces together."]}}